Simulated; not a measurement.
{"step": "CO* → C* + O*", "covered_by": "CH*, 4 in the cell, or 3.9 a nm²", "face": "Ir(111)", "about": "Part of a network of reactions for the thermal atomic layer deposition of Ir on itself. The slab was cut from the crystal at rev-vdW-DF2's lattice (a = 3.859 Å), and is 11.1 Å thick, with its lowest 67% of atoms held. In rev-vdW-DF2's tests of this slab with Cl, CO and an adatom, a finer k-mesh than the energies' moved an energy of adsorption by up to 0.02 eV (1.0%), a wider cell (where the site was the same) by 0.05 eV (2.3%), and more held layers by 0.06 eV (2.9%), where the percentages are of those energies' mean size.", "method": "Plane-wave PAW DFT in our DFT code. rev-vdW-DF2 made the structures and vibrations, from starts that learned potentials proposed, and r²SCAN+rVV10, optB88-vdW and RPBE are single points on those structures. optB88-vdW is close kin to rev-vdW-DF2, so their agreement shows little. RPBE has no dispersion, so it binds large fragments too weakly, to the slab and to each other. A star marks what is adsorbed. Energies are electronic, with no zero-point energy unless they say so. PET-MAD ran with D3 dispersion. The slab is Ir96, with its lowest 64 atoms held, in a cell of 1.03 nm² by 27.5 Å, with a dipole correction. Its k-mesh is 2×2 shifted for structures and 3×3 shifted for energies, which are extrapolated from a Gaussian smearing of 0.2 eV. Each energy had a search for lower electronic states. rev-vdW-DF2's also tested for a magnet, and the other methods have spin only where it found one. In a bond or a structure the slab's atoms are marked (s) and the layer's (l), and z is from the slab's highest atom under the layer alone. Atoms count as bonded within 1.22 times the sum of their covalent radii plus 0.1 Å, and hollows of different stacking aren't told apart. Wavenumbers are with the slab held still, so by the reduced mass the stretch of a bond to one of its atoms is too low, by up to about half where that atom is much the lighter. The layer is held still too, so the stretch of a heavy atom's bond to one of its light atoms can be several times too low. The layer's copies are spectators, and whatever the equation names is added to them. Every structure has that same count, which stay whole on the slab but are arranged anew, and its energy is taken against the layer alone, as its own search arranged it, which needn't be the lowest way. What is added can squeeze the spectators into the rest of a small cell, which can cost more than on a wide face at this coverage. Only a metal atom that is added, bare or in a complex, may bond to spectators, and not if one of its ligands is their like. Any other bond to one counts as another species, and so as another step. Whether such a layer would form, or last at a process's temperature, isn't tested here. Each reactant and product is at its lowest found, in a cell of its own with the whole layer.", "the_layer_alone_in_rev-vdW-DF2": {"copies_by_their_bonds": {"C to 3 Ir": 4}}, "search": "The learned potential PET-MAD began 18 scans and 40 guesses with the bonds half made, tried tops in 112 further arrangements of the spectators, and refined the lowest. DFT tried 3 of its lowest paths, and a lower one may exist. Moves between sites, of the spectators too, are taken to be faster than the step.", "known_errors": ["Against 15 barriers of small molecules on Ru, Rh, Ir and NiAl, derived from measurements (three are those of functionals that match molecular beams, one of them RPBE), the mean absolute error was 0.41 eV (46% of the mean size) in rev-vdW-DF2, 0.50 (55%) in r²SCAN+rVV10, 0.35 (39%) in optB88-vdW and 0.16 (18%) in RPBE. On average rev-vdW-DF2 put the 7 from the gas 0.56 eV (77%) too low, the 5 splittings on the surface 0.29 eV (31%) too low and the 3 recombinations 0.28 eV (22%) too high. In rev-vdW-DF2, 29 differences between them of over 0.2 eV (0.87 on average) were 58% off, and 86% had the right sign. So rev-vdW-DF2 missed our pass mark (0.2 eV and 25%, with differences under 50% off and 85% right in sign). RPBE met it. Trends between faces are barely tested. No measured case had a halogen, a precursor or a large ligand, or was on Mo or a silicide.", "That check is of clean faces. Among spectators only two values were checked, water's binding among O on Ru and CO's barrier to burning among O on Rh (with 0.44 of a layer, against the measured 0.5), and the mean absolute error was 0.18 eV (20% of the mean size) in rev-vdW-DF2, 0.33 (37%) in r²SCAN+rVV10, 0.18 (21%) in optB88-vdW and 0.27 (30%) in RPBE. These are too few for a pass.", "A lower arrangement may exist. A fragment that is no step's reactant has seldom had such a start.", "Of 161 random states and tops on covered faces, a search twice as long from another seed found one lower by over 0.1 eV for 29 (18%), by 1.12 eV at most, and only a higher one for 25. It found one for 1 of the 2 that had none.", "In 14 random cases with no spin in the narrower cells, VASP's r²SCAN+rVV10 gave the saddles' heights over their two ends within 0.008 eV of this program's on average (1.0% of their mean size), and 0.04 eV at worst."], "outcome": "The top is a saddle that was converged on DFT's forces, with a negative curvature along its mode. DFT relaxations from its two sides gave the structures before and after it. Those could stop at 0.05 eV/Å, so either may be a shelf and no true minimum.", "top_above_the_reactants_eV": {"covered": {"rev-vdW-DF2": 3.42, "r²SCAN+rVV10": 3.56, "optB88-vdW": 3.52, "RPBE": 3.75, "range": "0.33 eV, 9% of their mean size (0.14 eV without RPBE)"}, "clean": {"rev-vdW-DF2": 3.12, "r²SCAN+rVV10": 3.24, "optB88-vdW": 3.23, "RPBE": 3.49}}, "top_above_the_free_molecule_eV": {"covered": {"rev-vdW-DF2": 1.41, "r²SCAN+rVV10": 1.31, "optB88-vdW": 1.55, "RPBE": 2.19, "range": "0.88 eV, 54% of their mean size (0.24 eV without RPBE)", "signs": "agree"}, "clean": {"rev-vdW-DF2": 0.94, "r²SCAN+rVV10": 0.82, "optB88-vdW": 1.1, "RPBE": 1.69}}, "top_above_the_products_eV": {"covered": {"rev-vdW-DF2": 1.75, "r²SCAN+rVV10": 1.93, "optB88-vdW": 1.74, "RPBE": 1.71, "range": "0.22 eV, 12% of their mean size (0.19 eV without RPBE)"}, "clean": {"rev-vdW-DF2": 1.87, "r²SCAN+rVV10": 2.06, "optB88-vdW": 1.87, "RPBE": 1.83}}, "reaction_energy_eV": {"covered": {"rev-vdW-DF2": 1.67, "r²SCAN+rVV10": 1.63, "optB88-vdW": 1.78, "RPBE": 2.04, "range": "0.41 eV, 23% of their mean size (0.15 eV without RPBE)", "signs": "agree"}, "clean": {"rev-vdW-DF2": 1.25, "r²SCAN+rVV10": 1.18, "optB88-vdW": 1.36, "RPBE": 1.66}}, "rise_of_the_top_from_the_clean_face_eV": {"rev-vdW-DF2": 0.47, "r²SCAN+rVV10": 0.49, "optB88-vdW": 0.46, "RPBE": 0.5, "range": "0.04 eV, 8% of their mean size (0.03 eV without RPBE)", "signs": "agree"}, "rates": {"about": "By transition-state theory, at kT/h over the highest in free energy of the top and the two sides, with no tunnelling, diffusion or count of equivalent paths. Where two fragments meet, a constant is per site, and is to be multiplied by both coverages. The adsorbate's atoms vibrate harmonically on a rigid slab, with imaginary modes and those under 50 cm⁻¹ raised to that, which understates the entropy of what is loosely bound. They leave out the layer's own vibrations and the entropy of its arrangements.", "°C": [200, 300, 400], "forward": {"rev-vdW-DF2_zero_point_change_to_the_top_eV": -0.08, "rev-vdW-DF2_prefactor_over_the_top_at_300_°C_per_s": "7.3e+11", "log10_rate_constant_per_s": {"rev-vdW-DF2": [-23.7, -17.5, -13.1], "r²SCAN+rVV10": [-25.2, -18.7, -14.2], "optB88-vdW": [-24.8, -18.4, -13.9], "RPBE": [-27.2, -20.4, -15.6], "range": [3.5, 2.9, 2.5], "range_without_RPBE": [1.5, 1.2, 1.1]}}, "backward": {"rev-vdW-DF2_zero_point_change_to_the_top_eV": -0.04, "rev-vdW-DF2_prefactor_over_the_top_at_300_°C_per_s": "9.8e+12", "log10_rate_constant_per_s": {"rev-vdW-DF2": [-5.3, -2.1, 0.2], "r²SCAN+rVV10": [-7.2, -3.6, -1.1], "optB88-vdW": [-5.2, -2.0, 0.3], "RPBE": [-4.9, -1.7, 0.5], "range": [2.3, 1.9, 1.6], "range_without_RPBE": [2.0, 1.6, 1.4]}}, "from_the_gas": {"about": "Of an ideal gas that is trapped at every collision, and then either leaves or takes this step, on 15 sites a nm². It assumes a free way to where the path begins, which may be a ready hole in the layer, so the real chance may be orders of magnitude lower.", "collisions_per_site_and_s_at_10_Pa": [15000.0, 14000.0, 13000.0], "log10_chance_per_collision_if_the_way_in_is_free": {"rev-vdW-DF2": [-19.1, -16.4, -14.5], "r²SCAN+rVV10": [-18.0, -15.5, -13.8], "optB88-vdW": [-20.6, -17.7, -15.6], "RPBE": [-27.4, -23.3, -20.4], "range": [9.4, 7.8, 6.6], "range_without_RPBE": [2.6, 2.2, 1.8]}}}, "in_rev-vdW-DF2": {"apart": {"CO*": "C to 1 Ir", "C*": "C to 3 Ir", "O*": "O to 3 Ir"}, "along_the_path": {"before": {"eV_against_the_top_on_the_structures_mesh": -3.08, "parting_C1–O2_Å": 1.2, "bonded": "C to 3 Ir"}, "top": {"eV_against_the_top_on_the_structures_mesh": 0.0, "parting_C1–O2_Å": 1.93, "bonded": "C to 3 Ir; O to 2 Ir"}, "after": {"eV_against_the_top_on_the_structures_mesh": -0.99, "parting_C1–O2_Å": 2.84, "bonded": "C to 3 Ir; O to 3 Ir"}}, "at_the_top": {"bonds_to_the_slab_Å": {"C1–Ir(s)": [1.9, 2.02, 2.02], "O2–Ir(s)": [2.07, 2.11]}, "bader_charge_e": -0.94, "bader_charges_e": {"C1": -0.28, "O2": -0.66}, "work_function_eV": {"the_layer_alone": 4.89, "with_it": 5.05}, "wavenumbers_cm-1": "353i 289 361 453 502 645", "to_the_nearest_spectators_Å": ["O2–C(l) 3.03", "C1–C(l) 3.07", "O2–C(l) 3.47"], "structure_Å": "C1 0.00 0.00 1.08; O2 0.99 1.56 1.63; Ir(s) -1.60 -0.79 0.12; Ir(s) 1.24 -0.86 -0.09; Ir(s) -0.22 1.67 -0.04; Ir(s) 2.45 1.57 0.11; C(l) 3.90 2.33 1.29; C(l) -3.07 0.08 1.24; C(l) -0.25 4.77 1.20"}}, "run_times": ["a search for a fragment's layers with the learned potential PET-MAD (136 atoms): 1,180 s on 16 vCPUs (AMD EPYC).", "anneals by molecular dynamics, and relaxations with a learned potential, and not DFT (104 atoms): 106 s on one shared H100.", "relaxations with a learned potential, and not DFT (104 atoms): 1 s on one shared H100.", "rev-vdW-DF2 relaxation of a slab in our DFT code, 5 runs (104 atoms): 71 to 128 s each on 16 vCPUs (AMD EPYC, Intel Xeon).", "rev-vdW-DF2 single point on a slab in our DFT code, with a search for lower electronic states, 3 runs (104 to 106 atoms): 42 to 458 s each on 16 vCPUs (AMD EPYC).", "a search for a fragment's poses with the learned potential PET-MAD (98 atoms): 158 s on 16 vCPUs (AMD EPYC).", "a search for a step's saddles with the learned potential PET-MAD, 2 runs (98 to 106 atoms): 732 to 936 s each on 16 vCPUs (AMD EPYC, Intel Xeon).", "a search for a fragment's poses among spectators with the learned potential PET-MAD (106 atoms): 343 s on 16 vCPUs (Intel Xeon).", "rev-vdW-DF2 search for a saddle and its ends in our DFT code, with the learned potential PET-MAD choosing the steps (106 atoms): 1,992 s on 16 vCPUs (Intel Xeon).", "r²SCAN+rVV10 single point on a slab in our DFT code, with a search for lower electronic states, 2 runs (104 to 106 atoms): 216 to 772 s each on 16 vCPUs (AMD EPYC, Intel Xeon).", "optB88-vdW single point on a slab in our DFT code, with a search for lower electronic states, 2 runs (104 to 106 atoms): 81 to 120 s each on 16 vCPUs (AMD EPYC, Intel Xeon).", "RPBE single point on a slab in our DFT code, with a search for lower electronic states, 2 runs (104 to 106 atoms): 54 to 87 s each on 16 vCPUs (AMD EPYC, Intel Xeon).", "rev-vdW-DF2 force constants of an adsorbate by finite differences in our DFT code (106 atoms): 346 s on 16 vCPUs (AMD EPYC)."]}